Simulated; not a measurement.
{"property": "cleavage", "host": "V", "host_structure": "bcc", "plane": "(1 0 0)", "series": ["The cleavage of bcc V", "The cleavage of bcc crystals on (1 0 0)"], "definition": "The work of separation is the energy to part the crystal at a cut, per unit area, and so is the sum of the two new faces' energies. The rigid one moves the two sides apart with no atom relaxed, and the traction is its slope with the opening. The cut is the one with the lowest relaxed work that was found in the plane's own cell, and the lowest work also counts any wider cell that was searched. Griffith's toughness is the stress intensity at which a sharp mode-I crack on this plane releases the lowest work, by anisotropic elasticity in plane strain. It is given as a range over the directions of the crack's front. It leaves out lattice trapping and plastic flow, so a ductile metal's real toughness is far higher. The z axis is the plane's normal, so a slab's upper face is (1 0 0).", "method": "r²SCAN in VASP 6.6.1 (a patched build), on 11 atoms that are 16.4 Å thick, in a cell of 2.98 × 2.98 Å, with about 12.5 Å of vacuum once they're apart. The learned potential PET-MAD ranked 1 cut of the plane's own cell, and searched the lowest for other forms, in 32 relaxations from shakes and bursts of heat. It searched 2 doubled cells and the 2×2 one likewise, for reconstructions and stepped cuts, in 271 more. r²SCAN then relaxed the starts that are listed, and every value and structure here is DFT's. No atom was added or removed, and a reconstruction of a longer period would be missed. Proposed forms in which a layer peels off, or a whole dense plane of a clean face slides onto other sites, were left out, since in a metastable crystal they begin another phase. The slab's middle, with 3 of its atoms, was held as in the crystal. The rest was relaxed on 144 k-points, and the energy is on 361 k-points, with Methfessel–Paxton smearing of 0.16 eV and, where its faces differ, a dipole correction. A relaxation had that only if the slab has a gap and its two vacuum levels differ by over 1 eV. The closed cell has the same points in the plane, and its cut was opened by lengthening its third vector, with fewer points along that as it opens, which can move the curve's tail by up to 3% of the work. All values are from plane waves to 600 eV and the PAW dataset V_sv_GW. Stresses were corrected for the basis's Pulay stress. Moments, parallel on each face, were tried on any d elements among the atoms that lose bonds. A magnetic state is given if it's over 4 meV lower, so where moments are just setting in, a traction can be too high by a few per cent of the peak. PBEsol, RPBE and r²SCAN+rVV10 repeated the key energies, and the traction at r²SCAN's peak, as single points on its structures, strained to their own lattices, but for r²SCAN+rVV10, which is on r²SCAN's. The other functionals had the starting moments of r²SCAN's magnetic states, and tried no others. Bader's charges are from critic2. Neighbours are listed out to 3.15 Å, or to 1.22 times the nearest one's distance if that is more, and gaps are those on the k-mesh. There is no spin–orbit coupling, zero-point motion or temperature.", "known_errors": "The main method missed its check against published measurements, most of them taken from abstracts or at second hand: Griffith's toughness was off by 64% (1.3 MPa√m) at the median of 12 measured planes of metallic crystals, and too low in 9, as plastic flow adds to the real one, and the order was right in 60% of the pairs whose measurements differ by over 30%. The plane of lowest toughness was one that is seen to cleave most readily in 36 of 47 crystals. In a sample of planes, a finer k-mesh or a thicker slab moved the work by under 1%, but by 3% where a face reconstructs deeply. Single points in a second code, our DFT code, on the same structures gave most works within 2%, and all within about 4%. With dispersion a slab still attracts its images: twice the vacuum raised such functionals' works by up to 0.013 J/m², which is 3% of a layered crystal's. A harder search of the wider cells was then added wherever a wider form competes, except in metallic elements, but such a plane may have a still lower one. The traction is that of the cut of the lowest rigid work, and on the learned potential another cut's peak is over 10% lower in 4% of planes.", "doubts": ["Some of these results are doubtful; see the notes after them."], "rigid_work_of_separation_J_per_m2": {"r2SCAN": 5.24, "PBEsol": 5.83, "RPBE": 4.82, "r2SCAN+rVV10": 5.82}, "relaxed_work_of_separation_J_per_m2": {"r2SCAN": 5.09, "PBEsol": 5.41, "RPBE": 4.45, "r2SCAN+rVV10": 5.64}, "agreement_on_the_lowest_work": "The methods span 1.19 J/m², or 23% of their mean size.", "peak_traction_GPa": {"r2SCAN": 26.4, "PBEsol": 32.5, "RPBE": 24.8, "r2SCAN+rVV10": 27.8}, "agreement_on_the_traction": "The methods span 7.7 GPa, or 28% of their mean size.", "opening_at_the_peak_r2SCAN_ang": 0.8, "Griffith_toughness_r2SCAN_MPa_sqrt_m": [0.69, 0.71], "stiffness_along_the_normal_r2SCAN_GPa": 275, "cut": {"bonds_broken_in_the_cell": "4 V–V of 2.58 Å, 2 V–V of 2.98 Å", "outermost_atoms": "1 V on both faces", "gap_between_its_atomic_planes_ang": 1.49, "bonds_broken_per_nm2": 67.5, "rigid_work_per_broken_bond_r2SCAN_eV": 0.49}, "perfect_crystal_r2SCAN": {"space_group": "Im-3m (229)", "conventional_cell_to_which_the_indices_refer": {"a_ang": 2.982}, "atoms": [{"element": "V", "neighbours_ang": "8 V at 2.583, 6 V at 2.982", "bader_charge_e": 0.0}]}, "rigid_opening_r2SCAN": {"columns": ["opening_ang", "energy_J_per_m2", "traction_GPa", "largest_moment_muB"], "rows": ["0 | 0.0 | 0.1 | –", "0.15 | 0.111 | 13.8 | –", "0.3 | 0.398 | 23.4 | –", "0.45 | 0.753 | 26.3 | 0.66", "0.6 | 1.144 | 25.5 | 0.94", "0.8 | 1.666 | 26.4 | 1.05", "0.84 | 1.771 | 26.3 | 1.07", "1.05 | 2.313 | 25.2 | 1.14", "1.4 | 3.145 | 21.5 | 1.2", "1.9 | 4.017 | 13.4 | 1.17", "2.6 | 4.693 | 6.54 | 1.31", "3.6 | 5.086 | 2.01 | 1.42", "apart | 5.243 | – | 1.44"]}, "starts_on_the_coarser_mesh_r2SCAN": [{"start": "the rigid cut", "work_J_per_m2": 5.17}, {"start": "a trial of moments", "work_J_per_m2": 5.09, "ended": "as the one given"}, {"start": "a shake of the best", "work_J_per_m2": 5.09}], "relaxed_slab_r2SCAN": {"work_function_eV": 3.8, "moment_muB_per_cell": 0.54, "outermost_atoms_of_either_face": [{"element": "V", "depth_ang": 0.0, "moved_outwards_ang": -0.16, "moved_sideways_ang": 0.0, "neighbours_ang": "4 V at 2.484, 1 V at 2.816, 4 V at 2.982", "bader_charge_e": -0.06, "moment_muB": 0.92}, {"element": "V", "depth_ang": 1.31, "moved_outwards_ang": 0.02, "moved_sideways_ang": 0.0, "neighbours_ang": "4 V at 2.484, 4 V at 2.590, 4 V at 2.982, 1 V at 3.029", "bader_charge_e": -0.02, "moment_muB": -0.3}], "structure": {"cell_ang": [[2.982, 0.0, 0.0], [0.0, 2.982, 0.0], [0.0, 0.0, 27.4]], "atoms_ang": ["V 1.491 -1.491 6.406", "V 2.982 -2.982 7.720", "V 4.474 -4.474 9.223", "V 5.965 -5.965 10.749", "V 7.456 -7.456 12.215", "V 8.947 -8.947 13.706", "V 10.439 -10.439 15.197", "V 11.930 -11.930 16.664", "V 13.421 -13.421 18.190", "V 14.912 -14.912 19.692", "V 16.404 -16.404 21.006"]}}, "notes_on_the_results": {"doubts": ["From either of two starts, a single point for PBEsol's value kept under half the moments of the state that it repeats, so it may be another magnetic state's.", "From either of two starts, a single point for RPBE's value kept under half the moments of the state that it repeats, so it may be another magnetic state's.", "r²SCAN gave the host's atoms at the faces moments of up to 1.44 μB, though the crystal isn't a magnet. It tends to overstate metals' magnetism."]}, "run_times": ["r²SCAN relaxation of the crystal, in VASP (1 atoms): 235 s on 16 vCPUs (AMD EPYC).", "a search of cuts and their faces on the learned potential PET-MAD (11 atoms): 66 s on 16 vCPUs (Intel Xeon).", "r²SCAN relaxation of a slab, in VASP, 2 runs (11 atoms): 1,141 to 1,146 s each on 16 vCPUs (AMD EPYC).", "r²SCAN relaxation of a slab, from a shake, in VASP (11 atoms): 5,654 s on 16 vCPUs (AMD EPYC).", "r²SCAN single point of the closed cell, in VASP (11 atoms): 413 s on 16 vCPUs (AMD EPYC).", "r²SCAN single point of a slab, in VASP, 2 runs (11 atoms): 1,728 to 3,269 s each on 16 vCPUs (AMD EPYC).", "r²SCAN single point of a partly opened cut, in VASP, 11 runs (11 atoms): 453 to 3,403 s each on 16 vCPUs (AMD EPYC, Intel Xeon).", "PBEsol relaxation of the crystal, in VASP (1 atoms): 21 s on 16 vCPUs (Intel Xeon).", "PBEsol single point of the closed cell, in VASP (11 atoms): 170 s on 16 vCPUs (Intel Xeon).", "PBEsol single point of a slab, in VASP, 4 runs (11 atoms): 801 to 1,440 s each on 16 vCPUs (AMD EPYC).", "PBEsol single point of a partly opened cut, in VASP, 2 runs (11 atoms): 1,224 to 1,320 s each on 16 vCPUs (AMD EPYC).", "RPBE relaxation of the crystal, in VASP (1 atoms): 32 s on 16 vCPUs (AMD EPYC).", "RPBE single point of the closed cell, in VASP (11 atoms): 332 s on 16 vCPUs (AMD EPYC).", "RPBE single point of a slab, in VASP, 4 runs (11 atoms): 747 to 1,772 s each on 16 vCPUs (AMD EPYC, Intel Xeon).", "RPBE single point of a partly opened cut, in VASP, 2 runs (11 atoms): 735 to 1,610 s each on 16 vCPUs (AMD EPYC, Intel Xeon).", "r²SCAN+rVV10 single point of the closed cell, in VASP (11 atoms): 501 s on 16 vCPUs (AMD EPYC).", "r²SCAN+rVV10 single point of a slab, in VASP, 2 runs (11 atoms): 1,981 to 2,261 s each on 16 vCPUs (AMD EPYC).", "r²SCAN+rVV10 single point of a partly opened cut, in VASP (11 atoms): 1,995 s on 16 vCPUs (AMD EPYC).", "a search of faces in a wider cell on the learned potential PET-MAD, 3 runs (22 to 44 atoms): 166 to 469 s each on 16 vCPUs (AMD EPYC).", "r²SCAN phonons and stiffness of the unstrained crystal, in VASP (32 atoms): 3,029 s on 32 vCPUs (AMD EPYC)."]}